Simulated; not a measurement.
{"formula": "NdTe3", "space_group": "Cmcm", "property": "optical response and colour of a metal", "method": {"name": "r²SCAN+rVV10", "program": "our DFT code", "known_error": "In our tests on 21 metals, its reflectance near 633 nm missed the measured one by 4 percentage points in the median, but by 19 to 28 in copper, TiN and AuAl₂, and in an earlier test by 38 in VN."}, "notes": ["The spectrum is that of independent particles, without local fields or spin–orbit coupling. The free electrons' damping isn't calculated, but taken as 0.1 eV. The transitions between bands are smeared by 0.1 eV, and their lifetimes, which would smooth peaks and dips, are left out.", "The lowest plasmon is taken as the first energy at which ε₁ rises through zero with an ε₂ under 2, or under 5 if that zero is sharp. The strongest peak of energy loss can lie far higher. Over 8 eV ε₁ often grazes zero, so the plasmon can be many eV wide, and another zero could have counted. Its energy hasn't been tested against measurement.", "The remaining notes are on the crystal's structure and ground state.", "Nd is calculated as trivalent, with its 4f electrons held in the core, so their moment and levels are left out. Its PAW file is pslibrary's, regenerated with an added f projector that was set by agreement with VASP.", "The ground state's values with spin–orbit coupling are our DFT code's without it, plus the changes that VASP finds in r²SCAN, since our DFT code can't add it with our PAW files that hold 4f electrons in the core."], "values": {"unscreened_plasma_energy_of_free_electrons_eV": 5.83, "least_unscreened_plasma_energy_over_polarisations_eV": 0.63, "polarisation_of_plasmon_and_onset": "along c", "lowest_plasmon_eV": 16.18, "interband_onset_eV": null, "reflectance_percent": {"450 nm": 32, "550 nm": 39, "633 nm": 63, "650 nm": 64}, "permittivity_at_633_nm": {"ε1": -2.2, "ε2": 2.7}, "dip_in_reflectance": {"wavelength_nm": 480, "reflectance_percent": 27}, "interband_ε2": {"0.5 eV": 32, "0.75 eV": 30, "1 eV": 11, "1.25 eV": 5.7, "1.5 eV": 3.6, "2 eV": 2.3, "3 eV": 7.6, "5 eV": 9.6}, "plasmonic_quality_−ε1/ε2_at_633_nm": 0.82, "colour_CIELAB": {"L*": 72, "a*": 17, "b*": 16, "C*": 23}, "sunlight_absorbed_by_an_opaque_piece_percent": 43, "daylight_through_a_10_nm_film_percent": 57, "width_of_hyperbolic_range_eV": 1.89, "absorption_of_a_small_sphere_in_water_um2_per_um3": {"400 to 700 nm": 23, "700 to 1350 nm": 2.0}, "mean_interband_ε2_from_800_to_2500_nm": 16}, "structure": {"cell": {"a": 4.336, "b": 26.269, "c": 4.4}, "sites": [["Nd", "4c", 0, 0.169, 0.25], ["Te", "4c", 0, 0.2946, 0.25], ["Te", "4c", 0, 0.5713, 0.25], ["Te", "4c", 0, 0.9285, 0.25]], "relaxed_in": "r²SCAN+rVV10", "starting_structure": "a measured one from the Crystallography Open Database"}, "ground_state": {"method": "r²SCAN+rVV10", "program": "our DFT code", "energy_above_hull_meV_per_atom": 0, "magnetic_order_without_4f_moments": "none"}, "notes_on_the_results": {"notes": ["A reflectance is a flat surface's at normal incidence, and the colour is that of its mirror reflection in daylight. They and ε are means over polarisations. The film is free-standing, and the sunlight is AM1.5G. The sphere is far smaller than the wavelength, and a value for a range is a mean over photon energy. The dip is the lowest clear local minimum from 390 to 750 nm, and its place is only rough.", "The crystal is so anisotropic that the film is calculated from the whole tensor of ε, and not from its mean. The film's value is the daylight that passes through flat grains which are much wider than the wavelength, averaged over all their orientations, for unpolarised light that falls face on. A single crystal 10 nm thick would pass 49 to 65%, depending on its orientation. A film whose grains are far smaller than its thickness would pass 57%, by Bruggeman's effective medium. We haven't tested either model of the grains against a measured film, and grains of a size between them can give a value outside both.", "The free electrons' plasma energy is 5.83 eV (7.0 along a, 0.6 along b and 7.2 along c). The plasmon is given for light polarised along c, where the crystal conducts best. That polarisation's ε₁ first rises through zero at 2.46 eV, but with an ε₂ of 4.9 that is too damped to count as a plasmon. With such a loss a zero counts only if its width is under a fifth of its energy, and this one's width is 0.84 eV. The lowest zero that is sharp, or has little loss, is the plasmon at 16.18 eV.", "Up to 8 eV, the mean ε₂ of the transitions between bands has local peaks of 34 at 0.6 eV and 13 at 4.4 eV. For light polarised along c, the ε₂ of the transitions between bands is already over 1 at 0.3 eV, the lowest energy that is looked at, so no onset is given. A clear window, in which it stays under 1 just above the plasmon, is looked for only where the plasmon lies under 5 eV.", "At 633 nm, by axis, ε is −8.1 + 3.1i along a, 10 + 1.9i along b and −8.6 + 3.1i along c. Depending on the polarisation, it reflects 80% along a, 27% along b and 81% along c, a contrast of 54 points.", "Between 0.5 and 5 eV, a small sphere of it in water absorbs with its most prominent peak at 2.17 eV, where its cross-section for each volume is 50 μm² per μm³ and ε is −3.8 + 3.1i for the polarisation that absorbs most. The sphere's plasmon needs ε₁ near −3.5 and a small ε₂.", "From 0.3 eV, the lowest energy that is looked at, to 2.19 eV the crystal is hyperbolic: ε₁ is negative for one polarisation and positive for another, and in both larger in size than ε₂. The loss matters least at 1.56 eV, where ε is −20 + 5.3i along a, 9.0 + 1.9i along b and −20 + 5.4i along c. Its upper end is set by the negative ε₁, and just beyond it ε is −3.3 + 3.4i along a.", "Local fields would change ε most for light polarised perpendicular to its layers. The 4f electrons of Nd are held in the core, so every transition from or to them is missing."]}, "run_times": {"this_property": ["Our DFT code, r²SCAN+rVV10 single point with independent-particle optics (8 atoms, 240 k-points, 78 empty bands): 31 min on 4 vCPUs (AMD EPYC)."]}}